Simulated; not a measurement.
{"material": "amorphous Ti₈₈Zr₁₂ oxide", "nominal_atomic_percent": {"O": 66.67, "Ti": 29.33, "Zr": 4.0}, "how_its_cells_were_made": "The learned potential PET-MAD-S 1.6 cooled 6 melts of about 99 atoms (starting temperature 2800 to 3000 K) at 62 to 67 K/ps, with its pressure corrected to DFT's, to 45% of their starting temperature, and then to 300 K in a few ps. VASP, in r²SCAN+rVV10 without spin, then relaxed each glass's atoms and volume at 0 K. Springs kept the hot anions from pairing. So fast a quench leaves more disorder than a real glass has, and the composition may really crystallise or unmix.", "cell": "Number 3 of 6. One cell's values scatter about the glass's.", "atoms_in_the_cell": {"O": 66, "Ti": 29, "Zr": 4}, "structure": {"method": "A learned potential's quench, last relaxed in r²SCAN+rVV10 by our DFT code.", "cubic_cell_side_angstrom": 10.534, "positions_angstrom": {"O": [[7.61, 8.24, 4.4], [3.57, 10.14, 0.96], [6.13, 10.02, 4.52], [6.83, 5.36, 7.59], [0.45, 5.51, 6.02], [9.19, 9.47, 9.08], [1.63, 7.04, 2.59], [7.6, 3.28, 8.9], [7.02, 8.03, 1.51], [9.88, 6.37, 8.33], [4.28, 8.63, 2.96], [7.17, 0.74, 9.85], [1.48, 3.15, 6.99], [3.52, 7.07, 0.86], [4.36, 4.28, 6.94], [5.98, 6.65, 3.68], [8.71, 4.93, 0.03], [10.18, 0.14, 4.06], [0.71, 4.31, 1.24], [1.48, 8.94, 0.0], [1.05, 6.45, 10.36], [0.36, 3.79, 9.33], [9.14, 10.23, 1.45], [1.04, 1.0, 0.65], [0.86, 0.63, 6.22], [5.12, 3.91, 3.47], [5.29, 4.22, 9.68], [6.69, 2.62, 6.6], [7.31, 6.7, 9.52], [3.16, 9.6, 5.35], [5.52, 1.99, 0.71], [10.16, 2.14, 2.8], [9.25, 7.74, 0.36], [5.28, 6.96, 6.39], [3.32, 2.27, 1.5], [0.83, 7.64, 4.99], [9.6, 1.58, 8.37], [1.08, 0.45, 8.66], [8.76, 6.51, 5.85], [7.42, 4.85, 4.71], [2.92, 6.01, 5.3], [0.66, 8.47, 7.85], [7.27, 8.18, 6.91], [4.35, 1.13, 3.65], [9.61, 9.06, 6.11], [6.06, 5.67, 1.22], [7.39, 3.35, 1.85], [6.16, 9.0, 9.26], [4.55, 6.67, 8.81], [2.6, 2.16, 9.35], [1.8, 2.27, 4.36], [2.2, 5.75, 7.96], [3.69, 10.29, 8.8], [9.22, 2.32, 0.36], [6.29, 10.25, 1.85], [3.69, 1.51, 6.37], [8.42, 5.68, 2.44], [5.11, 2.03, 8.73], [9.23, 4.19, 7.26], [5.78, 10.36, 6.87], [10.34, 4.69, 3.84], [8.41, 0.5, 6.63], [3.31, 4.62, 0.38], [1.54, 9.73, 2.79], [2.43, 4.8, 3.06], [9.21, 2.76, 5.39]], "Ti": [[8.39, 2.37, 7.12], [0.05, 0.39, 2.14], [2.85, 8.48, 1.9], [5.79, 3.62, 7.84], [6.89, 6.67, 5.34], [2.3, 10.46, 10.08], [3.74, 5.94, 6.92], [10.29, 7.36, 6.59], [4.67, 5.85, 10.53], [0.79, 4.69, 7.79], [7.35, 2.44, 0.06], [7.96, 6.47, 0.89], [9.24, 4.75, 5.32], [4.03, 2.88, 10.31], [4.51, 0.21, 5.35], [5.45, 0.15, 8.62], [0.21, 2.07, 9.76], [6.51, 4.81, 2.93], [10.0, 10.24, 7.67], [1.47, 5.91, 4.24], [6.19, 8.57, 3.11], [6.18, 7.36, 8.22], [7.48, 9.6, 5.82], [2.21, 1.59, 7.39], [1.91, 5.64, 1.24], [4.79, 0.7, 1.87], [0.1, 1.86, 4.64], [8.36, 5.18, 8.74], [0.15, 7.78, 9.66]], "Zr": [[3.32, 3.02, 3.31], [1.21, 9.56, 4.83], [7.79, 9.46, 0.17], [9.47, 3.91, 1.91]]}}, "density": {"method": "The volume that VASP's r²SCAN+rVV10 gave after the learned potential's quench.", "known_error": "It was 4% from the measured density (root mean square) in 45 oxide glasses and dense films.", "g_per_cm3": 3.99}, "thermal_conductivity": {"method": "Calculated by the harmonic theory of Allen and Feldman, in r²SCAN+rVV10 without spin, by our plane-wave PAW DFT code. That relaxed the cell's atoms again at its volume, to 0.003 eV/Å, and found its force constants by perturbation theory, at 500 eV and Γ. They were interpolated to 4×4×4 wavevectors, with the long-ranged forces of the Born charges. A mode's diffusivity sums its couplings to the others by the heat flux, and we gave that sum's delta function a Gaussian's standard deviation of 1.2 meV, which is four spacings of the lower half of the modes. The modes have Bose–Einstein statistics, and the structure is frozen at every temperature. Anharmonicity, the long free paths of sound waves, any electrons' heat and a film's interfaces are left out.", "known_error": "It usually reads low, and it failed its check on films. For about 55 bulk oxide glasses at room temperature, it gave a median 0.8 of the measured value, and 0.65 to 1.1 for eight in ten. About a quarter of those were measured as diffusivities, which we multiplied by our own heat capacities. For 19 oxide and nitride films the median was 0.8 too, but that range was 0.5 to 1.6, and it predicted the changes between one laboratory's films no better than assuming none. In–Zn and In–Ga–Zn oxides read 0.45 to 0.75, and no oxide of Hf or Zr could be checked. Other temperatures are nearly unchecked, and the cold values can be much lower still, as Si₃N₄'s was at 100 K.", "at_300_k_w_per_m_k": 1.15, "along_x_y_and_z_at_300_k_w_per_m_k": [1.11, 1.19, 1.16], "by_temperature_w_per_m_k": {"100 K": 0.516, "150 K": 0.76, "200 K": 0.936, "250 K": 1.06, "300 K": 1.15, "400 K": 1.27, "500 K": 1.33, "600 K": 1.37}}, "dielectric_response": {"method": "Perturbation theory in r²SCAN+rVV10 by our DFT code, on a shifted 2×2×2 mesh, with the ions' part from the harmonic modes at Γ. One soft mode can dominate that part in a cell.", "known_error": "These weren't themselves checked against measurements. In 356 oxide cells both constants were a median 2% above those of a method in VASP, whose static constant erred by about 25% against measured oxides. That one was 1.6 to 1.8 times too high for five of nine films with much La or Zr, and only 0.4 to 0.6 of the four highest measured constants, those of Nb₂O₅, SrTa₂O₆, LaLuO₃ and a bismuth borate.", "electronic_dielectric_constant": 5.34, "static_dielectric_constant": 28.6, "mean_born_charges_e": {"O": -2.63, "Ti": 5.2, "Zr": 5.68}}, "run_times": ["r²SCAN+rVV10 relaxation, perturbation theory with a field and Allen–Feldman sums in our DFT code (99 atoms): 483 s on 16 vCPUs (AMD EPYC)."]}